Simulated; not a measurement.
{"formula": "LaPS4", "space_group": "I4_1/acd", "property": "point defect", "of": {"defect": "Cl on S's site", "site": ["S", "32g", 0.095, 0.112, 0.0018]}, "method": {"name": "HSE06 supercell at one k-point, with the atoms held where r²SCAN+rVV10 left them after a search in PBEsol, and corrected for its size", "program": "VASP 6.6.1, with our DFT code for the band gap and the permittivities, and pydefect 0.10.1 for the correction", "known_error": "Twenty donors' levels were 0.13 eV from measured ones on average, but the eight deeper than 0.1 eV were 0.3 off and the worst 1.2."}, "notes": ["Only the nearest neighbours are listed, so longer bonds may be left out.", "The remaining notes are on the crystal's structure and ground state.", "The gap in r²SCAN+rVV10 is typically 20 to 30% too narrow, by our tests."], "caution": "Some of these results are doubtful; see the notes after them.", "structure": {"origin_choice": 2, "cell": {"a": 11.003, "c": 19.516}, "sites": [["La", "8a", 0, 0.25, 0.375], ["La", "8b", 0, 0.25, 0.125], ["P", "16e", 0.0363, 0, 0.25], ["S", "32g", 0.0703, 0.0017, 0.8356], ["S", "32g", 0.095, 0.112, 0.0018]], "relaxed_in": "r²SCAN+rVV10", "starting_structure": "a calculated one from the Materials Project"}, "values": {"host_band_gap_eV": 3.54, "stable_charges": [1, -1], "further_charges_may_be_stable": true, "transition_levels": [{"charges": "+1/-1", "above_valence_band_eV": 2.03, "below_conduction_band_eV": 1.5}]}, "ground_state": {"method": "r²SCAN+rVV10", "program": "our DFT code", "energy_above_hull_meV_per_atom": 0, "magnetic_order": "none"}, "notes_on_the_results": {"notes": ["Charges from +1 to −1 were calculated, in a supercell of 48 atoms whose images lie 11.0 Å apart. There, at one mean-value k-point, away from Γ, VASP relaxed nine defect structures with PBEsol, and then, with r²SCAN+rVV10, the best at each charge that the defect held. A relaxation stops, often at its first step in the second functional, once it is predicted to gain under 4 meV more in the first or 8 meV in the second, and that gain is counted. One that runs out of steps may have up to 50 meV left. The size correction (after Kumagai and Oba) uses a static permittivity of 9.0 to 10.7 by axis. Of two sites it is on the one that is lowest at a charge of +1, by 0.05 eV in PBEsol. Its other charges were started only there, and on another site its levels may differ.", "VASP then ran HSE06 on three of the defect's structures and on the perfect cell, with the atoms held. Those are the states that were stable in r²SCAN or might become so, and the hybrid hasn't tested any other charge. The valence-band top is the perfect cell's highest level, moved by r²SCAN's step from its k-point to the true top, and the gap of 3.5 eV is HSE06's by our DFT code.", "As the Fermi level rises through the gap, the defect's charge goes from +1 to −1. (+1/−1) lies 2.03 eV above the valence-band top and 1.50 eV below the conduction-band bottom. It takes more than one electron at once, but there the charge 0 lies 0.04 eV higher, so near that a negative U isn't shown.", "Counting from the valence-band top, the study from r²SCAN+rVV10's energies, in the same gap, has (+1/0) at 1.95 eV; (0/−1) at 2.02 eV.", "At a charge of +1, it has 1 P at 2.14 Å, where S had 1 P at 2.04 Å. At a charge of −1, it has 2 La at 2.80 to 2.83 Å, 1 P at 2.86 Å and 2 S at 2.99 to 3.33 Å, where S had 1 P at 2.04 Å, and lies 0.9 Å off the site, and one P atom has moved 0.8 Å off its site.", "Much of the conduction-band bottom lies on La, whose 4f levels r²SCAN+rVV10 misplaces, so the defect's levels are less sure than usual.", "HSE06 often makes so wide a gap too narrow, by a few tenths of an eV or, in the widest, by over 2 eV, so levels may lie further from one edge or both than is given, and one just inside the true gap may be missed.", "The remaining notes are on the crystal's structure and ground state.", "Learned potentials relaxed some other structures of this formula and put them higher, and DFT didn't calculate them, so one may still be lower."]}, "run_times": {"this_property": ["Our DFT code, r²SCAN single point (48 atoms, 2×2×2 k-mesh): 24 s on 4 vCPUs (AMD EPYC).", "Our DFT code, r²SCAN single point (48 atoms, 32 k-points): 17 s on 16 vCPUs (AMD EPYC).", "Our DFT code, r²SCAN single point with band energies, 4 runs (48 atoms): from 15 s (2×2×2 k-mesh, bands at 11 k-points) to 32 s (2×2×2 k-mesh, bands at 32 k-points) on 16 vCPUs (AMD EPYC), summing to 81 s.", "Our DFT code, HSE06 single point with band energies (48 atoms, 9 k-points, bands at 2 k-points): 6.1 min on 32 vCPUs (AMD EPYC).", "Our DFT code, r²SCAN DFPT Γ-point phonons, permittivity and Born charges with their ground state (48 atoms, 16 k-points, further k-points of its own for the field's response): 2.8 min on 16 vCPUs (AMD EPYC).", "pydefect, finite-size charge corrections, 10 runs: 2 s each on 4 vCPUs (AMD EPYC), summing to 20 s.", "Its runs, timed or not, include those on the perfect crystal, and the semilocal search for the defect's structures."]}}